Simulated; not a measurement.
{"material": "YSb on Si(110)", "family": "metallic compounds on silicon and germanium", "design": {"semiconductor": "Si", "face": "(110)", "contact": "YSb"}, "name": "YSb on Si(110)", "semiconductor": "Si", "semiconductor_face": "(110)", "contact": "YSb", "contact_structure": "rock salt", "contact_space_group": "Fm-3m", "spin": "none, so any magnetic order is left out", "terminating_element": null, "segregated_element": null, "method": "Periodic cells of alternating semiconductor and contact, each with two interfaces and its own orientation of the contact, which takes the strain. The learned potential PET-MAD chose each cell's endings and arrangement. Our DFT code then relaxed all but the semiconductor's middle in r²SCAN (PAW, 480 eV). A barrier joins r²SCAN's Fermi level to the bulk's HSE06 band edges through the electrostatic potential in that middle, with spin–orbit coupling in the valence edge. It and the interface energy are means of the cell's two interfaces. The interface energy is against the bulk semiconductor and the strained contact, whose strain energy is the learned potential's, at the chemical potentials given, which are in the middle of any range that is left free, and against the pure element for any added atoms. That with no reservoir has each cell at the potentials that favour it least, of those that the two crystals allow. A relaxation has settled once its forces are under 0.12 eV/Å and the next step promises under 0.03 eV, or once they are under 0.35 eV/Å and two steps have gained under 0.03 eV.", "check_against_measurements": {"summary": "This method failed its comparison with measurements on such contacts. Against published barriers of 12 compound contacts on Si and Ge, half of them sputtered nitrides and most with one reading, it was 0.30 eV off (root mean square). The difference between two contacts was 0.36 eV off, which is worse than the 0.26 eV of predicting none, and had the right sign in only 7 of 18 pairs that differ by 0.2 eV or more. Three of the nitrides, including the worst miss, had an amorphous layer at the interface, which the calculation lacks, but it fails without them too. SiGe and interface energies are unchecked. So these values are this method's, and aren't known to be a real contact's.", "properties": {}}, "notes": ["every interface is clean and at 0 K; the search lets the outer 3 to 4 Å of each crystal mix, which for a reactive metal can take up most or all of the contact, as that may be only 11 Å thick", "the search is short and can miss the lowest arrangement, and the barriers have no image lowering or band bending", "the k-mesh is shifted to leave out the zone's centre, so states at a band's very edge aren't sampled; a negative barrier means that the Fermi level lies in the band, and its size is rough", "VASP supplied the band edges' small steps from the k-mesh to the true extrema, and the spin–orbit shift"], "caution": "Some of these results are doubtful; see the notes after them.", "electron_barrier_eV": 0.74, "hole_barrier_eV": 0.38, "hse06_band_gap_eV": 1.12, "interface_energy_J_per_m2": 1.02, "interface_energy_with_no_reservoir_J_per_m2": 1.42, "values_are": "means over the cells", "cells_without_a_result": 0, "barrier_standard_error_eV": 0.15, "barrier_standard_error_is": "from these cells' scatter", "chemical_potentials_against_the_elements_eV": {"Si": 0.0, "Y": -1.42, "Sb": -1.42}, "cells": [{"contact_face": "(111)", "contact_strains_percent": [1.2, -0.9], "area_angstrom2": 83.7, "formula": "Sb20Si104Y25", "electron_barrier_eV": 0.89, "hole_barrier_eV": 0.23, "interface_energy_J_per_m2": 0.92, "k_mesh": [4, 4, 1], "largest_force_eV_per_angstrom": 0.059, "relaxation_settled": true, "thickest_mixed_layer_angstrom": 0.0, "contact_atoms": 45, "contact_atoms_over_3.6_angstrom_from_the_semiconductors": 35, "structure_from_the_learned_potential": {"lattice_angstrom": [[-7.693, 0.0, 0.0], [-3.846, -10.879, 0.0], [1.048, 3.226, 41.91]], "species": ["Sb", "Sb", "Sb", "Sb", "Sb", "Y", "Y", "Y", "Y", "Y", "Si", "Si", "Si", "Si", "Si", "Si", "Si", "Si", "Si", "Si", "Si", "Si", "Si", "Si", "Si", "Si", "Si", "Si", "Si", "Si", "Si", "Si", "Si", "Si", "Si", "Si", "Si", "Si", "Si", "Si", "Si", "Si", "Si", "Si", "Si", "Si", "Si", "Si", "Si", "Si", "Si", "Si", "Si", "Si", "Si", "Si", "Si", "Si", "Si", "Si", "Si", "Si", "Si", "Si", "Si", "Si", "Si", "Si", "Si", "Si", "Si", "Si", "Si", "Si", "Si", "Si", "Si", "Si", "Si", "Si", "Si", "Si", "Si", "Si", "Si", "Si", "Si", "Si", "Si", "Si", "Si", "Si", "Si", "Si", "Si", "Si", "Si", "Si", "Si", "Si", "Si", "Si", "Si", "Si", "Si", "Si", "Si", "Si", "Si", "Si", "Si", "Si", "Si", "Si", "Y", "Y", "Y", "Y", "Y", "Sb", "Sb", "Sb", "Sb", "Sb", "Y", "Y", "Y", "Y", "Y", "Sb", "Sb", "Sb", "Sb", "Sb", "Y", "Y", "Y", "Y", "Y", "Sb", "Sb", "Sb", "Sb", "Sb", "Y", "Y", "Y", "Y", "Y"], "cartesian_positions_angstrom": [[-2.414, -3.352, -15.782], [-6.239, -9.923, -15.592], [-6.325, -5.503, -15.537], [-6.422, -1.069, -15.526], [-10.29, -7.561, -15.491], [-3.772, -1.301, -14.097], [-7.646, -7.82, -13.967], [-7.676, -3.325, -13.784], [-3.84, -5.113, -13.765], [-3.85, -9.6, -13.451], [-5.641, -2.746, -11.728], [-7.719, -1.313, -11.699], [-2.023, -2.78, -11.657], [-5.8, -8.151, -11.623], [-9.531, -8.267, -11.619], [-7.727, -6.606, -11.56], [-3.79, -6.881, -11.534], [-3.825, -1.211, -11.406], [-5.729, -4.05, -9.724], [-7.693, -0.026, -9.688], [-5.763, -9.491, -9.667], [-1.947, -4.055, -9.663], [-3.836, -5.473, -9.645], [-9.607, -9.519, -9.634], [-7.688, -5.377, -9.596], [-7.68, -10.836, -9.488], [-5.757, -2.728, -7.744], [-5.752, -8.154, -7.715], [-1.924, -2.725, -7.71], [-9.623, -8.152, -7.708], [-7.688, -1.366, -7.732], [-7.684, -6.794, -7.704], [-3.843, -6.78, -7.689], [-3.838, -1.364, -7.633], [-9.618, -9.512, -5.776], [-5.762, -9.514, -5.78], [-5.77, -4.071, -5.789], [-1.915, -4.08, -5.775], [-7.688, -5.443, -5.771], [-3.846, -5.43, -5.764], [-3.845, 0.013, -5.743], [0.004, -0.008, -5.789], [-7.693, -6.8, -3.846], [-3.846, -6.8, -3.846], [-3.846, -1.36, -3.846], [-7.693, -1.36, -3.846], [-5.77, -2.72, -3.846], [-1.923, -2.72, -3.846], [-5.77, -8.159, -3.846], [-9.616, -8.159, -3.846], [-5.77, -4.08, -1.923], [-1.923, -4.08, -1.923], [-5.77, -9.519, -1.923], [-9.616, -9.519, -1.923], [-3.846, 0.0, -1.923], [0.0, 0.0, -1.923], [-3.846, -5.44, -1.923], [-7.693, -5.44, -1.923], [-3.846, -1.36, 0.0], [-7.693, -1.36, 0.0], [-3.846, -6.8, 0.0], [-7.693, -6.8, 0.0], [-5.77, -8.159, 0.0], [-9.616, -8.159, 0.0], [-1.923, -2.72, 0.0], [-5.77, -2.72, 0.0], [-5.77, -9.519, 1.923], [-9.616, -9.519, 1.923], [-1.923, -4.08, 1.923], [-5.77, -4.08, 1.923], [-3.846, -5.44, 1.923], [-7.693, -5.44, 1.923], [0.0, 0.0, 1.923], [-3.846, 0.0, 1.923], [-3.846, -6.8, 3.846], [-7.693, -6.8, 3.846], [-7.693, -1.36, 3.846], [-3.846, -1.36, 3.846], [-1.923, -2.72, 3.846], [-5.77, -2.72, 3.846], [-9.616, -8.159, 3.846], [-5.77, -8.159, 3.846], [-1.93, -4.077, 5.778], [-5.767, -4.076, 5.773], [-9.624, -9.522, 5.773], [-5.768, -9.513, 5.788], [-0.006, -0.006, 5.771], [-3.848, 0.008, 5.763], [-7.695, -5.429, 5.743], [-3.851, -5.45, 5.789], [-7.7, -6.814, 7.629], [-3.849, -1.348, 7.684], [-7.7, -1.361, 7.702], [-3.85, -6.813, 7.73], [-5.763, -2.719, 7.705], [-9.616, -8.172, 7.709], [-1.942, -2.722, 7.715], [-5.782, -8.175, 7.744], [-7.709, -5.409, 9.484], [-3.85, -10.83, 9.599], [-5.78, -4.095, 9.623], [-3.86, -0.048, 9.644], [-9.591, -9.508, 9.658], [-1.932, -4.065, 9.663], [-3.848, -5.48, 9.691], [-5.811, -9.509, 9.718], [-7.709, -6.662, 11.402], [-3.909, -1.462, 11.528], [-7.654, -1.185, 11.56], [-5.855, -2.85, 11.609], [-1.895, -2.727, 11.618], [-9.517, -8.233, 11.65], [-3.824, -6.779, 11.694], [-5.901, -8.206, 11.718], [-3.846, -4.197, 13.445], [-7.704, -10.599, 13.778], [-3.87, -8.806, 13.769], [-7.744, -2.426, 13.958], [-7.77, -6.795, 14.088], [-5.105, -2.166, 15.487], [-5.124, -6.551, 15.52], [-1.371, -0.104, 15.532], [-9.155, -4.528, 15.582], [-9.14, -8.831, 15.779], [-2.658, -2.259, 17.378], [-6.536, -0.17, 17.401], [-6.44, -8.773, 17.401], [-2.706, -6.615, 17.457], [-6.47, -4.422, 17.33], [-3.953, -0.084, 19.15], [-3.946, -8.827, 19.19], [-7.782, -6.594, 19.153], [-3.971, -4.422, 19.168], [-7.809, -2.299, 19.169], [-9.097, -4.441, 20.956], [-5.238, -2.268, 20.952], [-1.432, -0.103, 20.958], [-9.064, -8.786, 20.943], [-5.248, -6.63, 20.949], [-2.705, -2.262, 22.756], [-6.552, -0.11, 22.713], [-6.556, -8.774, 22.758], [-2.681, -6.598, 22.734], [-6.533, -4.475, 22.74], [-7.872, -6.593, 24.57], [-3.985, -4.434, 24.524], [-7.804, -2.338, 24.5], [-4.053, -0.068, 24.501], [-3.938, -8.79, 24.449]]}, "structure_relaxed_in_r2scan": {"lattice_angstrom": [[-7.693, 0.0, 0.0], [-3.846, -10.879, 0.0], [1.049, 3.218, 41.916]], "species": ["Sb", "Sb", "Sb", "Sb", "Sb", "Y", "Y", "Y", "Y", "Y", "Si", "Si", "Si", "Si", "Si", "Si", "Si", "Si", "Si", "Si", "Si", "Si", "Si", "Si", "Si", "Si", "Si", "Si", "Si", "Si", "Si", "Si", "Si", "Si", "Si", "Si", "Si", "Si", "Si", "Si", "Si", "Si", "Si", "Si", "Si", "Si", "Si", "Si", "Si", "Si", "Si", "Si", "Si", "Si", "Si", "Si", "Si", "Si", "Si", "Si", "Si", "Si", "Si", "Si", "Si", "Si", "Si", "Si", "Si", "Si", "Si", "Si", "Si", "Si", "Si", "Si", "Si", "Si", "Si", "Si", "Si", "Si", "Si", "Si", "Si", "Si", "Si", "Si", "Si", "Si", "Si", "Si", "Si", "Si", "Si", "Si", "Si", "Si", "Si", "Si", "Si", "Si", "Si", "Si", "Si", "Si", "Si", "Si", "Si", "Si", "Si", "Si", "Si", "Si", "Y", "Y", "Y", "Y", "Y", "Sb", "Sb", "Sb", "Sb", "Sb", "Y", "Y", "Y", "Y", "Y", "Sb", "Sb", "Sb", "Sb", "Sb", "Y", "Y", "Y", "Y", "Y", "Sb", "Sb", "Sb", "Sb", "Sb", "Y", "Y", "Y", "Y", "Y"], "cartesian_positions_angstrom": [[-2.415, -3.321, -15.742], [-6.257, -9.916, -15.591], [-6.33, -5.492, -15.537], [-6.409, -1.074, -15.526], [-10.274, -7.555, -15.49], [-3.781, -1.29, -14.057], [-7.642, -7.835, -13.951], [-7.675, -3.343, -13.758], [-3.847, -5.106, -13.757], [-3.848, -9.603, -13.476], [-5.656, -2.732, -11.721], [-7.737, -1.295, -11.708], [-2.014, -2.779, -11.652], [-5.821, -8.151, -11.615], [-9.531, -8.251, -11.624], [-7.733, -6.583, -11.561], [-3.803, -6.893, -11.56], [-3.826, -1.262, -11.358], [-5.731, -4.058, -9.722], [-7.697, -0.022, -9.689], [-5.767, -9.492, -9.665], [-1.955, -4.065, -9.662], [-3.84, -5.482, -9.65], [-9.611, -9.517, -9.642], [-7.692, -5.375, -9.59], [-7.684, -10.83, -9.484], [-5.758, -2.728, -7.746], [-5.756, -8.158, -7.714], [-1.926, -2.727, -7.712], [-9.628, -8.156, -7.712], [-7.689, -1.365, -7.734], [-7.688, -6.8, -7.705], [-3.847, -6.783, -7.689], [-3.839, -1.366, -7.631], [-9.619, -9.512, -5.778], [-5.762, -9.516, -5.78], [-5.772, -4.072, -5.792], [-1.914, -4.08, -5.777], [-7.688, -5.447, -5.776], [-3.847, -5.429, -5.767], [-3.847, 0.014, -5.744], [0.003, -0.01, -5.791], [-7.693, -6.8, -3.846], [-3.846, -6.8, -3.846], [-3.846, -1.36, -3.846], [-7.693, -1.36, -3.846], [-5.77, -2.72, -3.846], [-1.923, -2.72, -3.846], [-5.77, -8.159, -3.846], [-9.616, -8.159, -3.846], [-5.77, -4.08, -1.923], [-1.923, -4.08, -1.923], [-5.77, -9.519, -1.923], [-9.616, -9.519, -1.923], [-3.846, 0.0, -1.923], [0.0, 0.0, -1.923], [-3.846, -5.44, -1.923], [-7.693, -5.44, -1.923], [-3.846, -1.36, 0.0], [-7.693, -1.36, 0.0], [-3.846, -6.8, 0.0], [-7.693, -6.8, 0.0], [-5.77, -8.159, 0.0], [-9.616, -8.159, 0.0], [-1.923, -2.72, 0.0], [-5.77, -2.72, 0.0], [-5.77, -9.519, 1.923], [-9.616, -9.519, 1.923], [-1.923, -4.08, 1.923], [-5.77, -4.08, 1.923], [-3.846, -5.44, 1.923], [-7.693, -5.44, 1.923], [0.0, 0.0, 1.923], [-3.846, 0.0, 1.923], [-3.846, -6.8, 3.846], [-7.693, -6.8, 3.846], [-7.693, -1.36, 3.846], [-3.846, -1.36, 3.846], [-1.923, -2.72, 3.846], [-5.77, -2.72, 3.846], [-9.616, -8.159, 3.846], [-5.77, -8.159, 3.846], [-1.93, -4.08, 5.779], [-5.766, -4.075, 5.777], [-9.625, -9.523, 5.775], [-5.768, -9.515, 5.79], [-0.007, -0.01, 5.776], [-3.848, 0.008, 5.766], [-7.694, -5.43, 5.745], [-3.851, -5.452, 5.79], [-7.701, -6.814, 7.63], [-3.848, -1.351, 7.685], [-7.699, -1.367, 7.704], [-3.85, -6.81, 7.732], [-5.762, -2.723, 7.712], [-9.616, -8.174, 7.712], [-1.941, -2.726, 7.714], [-5.782, -8.174, 7.745], [-7.706, -5.402, 9.483], [-3.851, -10.827, 9.592], [-5.778, -4.089, 9.638], [-3.857, -0.052, 9.646], [-9.587, -9.516, 9.659], [-1.928, -4.063, 9.664], [-3.846, -5.473, 9.689], [-5.811, -9.509, 9.718], [-7.719, -6.711, 11.359], [-3.896, -1.467, 11.552], [-7.653, -1.154, 11.566], [-5.855, -2.827, 11.622], [-1.876, -2.721, 11.613], [-9.53, -8.23, 11.648], [-3.809, -6.754, 11.704], [-5.889, -8.188, 11.719], [-3.845, -4.197, 13.469], [-7.691, -10.594, 13.768], [-3.866, -8.826, 13.746], [-7.744, -2.436, 13.944], [-7.757, -6.777, 14.055], [-5.114, -2.161, 15.487], [-5.13, -6.559, 15.52], [-1.362, -0.094, 15.537], [-9.13, -4.52, 15.585], [-9.13, -8.805, 15.738], [-2.654, -2.255, 17.351], [-6.509, -0.145, 17.386], [-6.468, -8.768, 17.394], [-2.704, -6.611, 17.438], [-6.464, -4.424, 17.322], [-3.945, -0.088, 19.16], [-3.953, -8.818, 19.181], [-7.782, -6.594, 19.159], [-3.962, -4.418, 19.163], [-7.803, -2.285, 19.158], [-9.089, -4.435, 20.952], [-5.248, -2.267, 20.955], [-1.416, -0.099, 20.965], [-9.08, -8.784, 20.945], [-5.245, -6.624, 20.96], [-2.708, -2.267, 22.753], [-6.54, -0.107, 22.73], [-6.554, -8.774, 22.754], [-2.683, -6.591, 22.746], [-6.535, -4.464, 22.749], [-7.873, -6.6, 24.588], [-3.993, -4.433, 24.562], [-7.829, -2.322, 24.524], [-4.028, -0.066, 24.519], [-3.942, -8.788, 24.473]]}}, {"contact_face": "(110)", "contact_strains_percent": [1.2, 1.2], "area_angstrom2": 83.7, "formula": "Sb21Si105Y22", "electron_barrier_eV": 0.58, "hole_barrier_eV": 0.53, "interface_energy_J_per_m2": 1.12, "rough_electron_barriers_at_the_semiconductors_upper_and_lower_faces_from_the_field_in_its_middle_eV": [0.42, 0.75], "k_mesh": [4, 4, 1], "largest_force_eV_per_angstrom": 0.058, "relaxation_settled": true, "thickest_mixed_layer_angstrom": 0.0, "contact_atoms": 43, "contact_atoms_over_3.6_angstrom_from_the_semiconductors": 29, "structure_from_the_learned_potential": {"lattice_angstrom": [[7.693, 0.0, 0.0], [0.0, 10.879, 0.0], [-3.903, 4.574, 41.048]], "species": ["Sb", "Sb", "Y", "Y", "Sb", "Y", "Y", "Y", "Sb", "Sb", "Y", "Sb", "Si", "Si", "Si", "Si", "Si", "Si", "Si", "Si", "Si", "Si", "Si", "Si", "Si", "Si", "Si", "Si", "Si", "Si", "Si", "Si", "Si", "Si", "Si", "Si", "Si", "Si", "Si", "Si", "Si", "Si", "Si", "Si", "Si", "Si", "Si", "Si", "Si", "Si", "Si", "Si", "Si", "Si", "Si", "Si", "Si", "Si", "Si", "Si", "Si", "Si", "Si", "Si", "Si", "Si", "Si", "Si", "Si", "Si", "Si", "Si", "Si", "Si", "Si", "Si", "Si", "Si", "Si", "Si", "Si", "Si", "Si", "Si", "Si", "Si", "Si", "Si", "Si", "Si", "Si", "Si", "Si", "Si", "Si", "Si", "Si", "Si", "Si", "Si", "Si", "Si", "Si", "Si", "Si", "Si", "Si", "Si", "Si", "Si", "Si", "Si", "Si", "Si", "Si", "Si", "Si", "Y", "Sb", "Y", "Sb", "Sb", "Y", "Y", "Sb", "Y", "Y", "Y", "Sb", "Sb", "Y", "Y", "Y", "Sb", "Sb", "Sb", "Y", "Y", "Y", "Sb", "Sb", "Sb", "Y", "Y", "Y", "Sb", "Sb", "Sb"], "cartesian_positions_angstrom": [[2.771, 6.6, -16.332], [0.16, 10.216, -16.317], [2.805, 1.066, -16.256], [5.346, 8.37, -16.227], [5.379, 2.89, -16.15], [0.201, 4.775, -16.0], [1.447, 8.456, -14.248], [3.791, 4.678, -14.195], [4.016, 10.194, -14.034], [1.484, 2.609, -14.03], [6.612, 0.963, -13.966], [6.376, 6.694, -13.762], [1.12, 5.812, -12.864], [5.86, 2.871, -11.758], [7.625, 9.611, -11.766], [3.763, 9.208, -11.661], [5.84, 8.071, -11.545], [2.005, 2.928, -11.468], [1.69, 7.954, -11.443], [3.922, 4.261, -11.438], [0.105, 4.27, -11.338], [5.786, 1.424, -9.823], [3.874, 10.826, -9.814], [7.686, 10.876, -9.755], [1.95, 1.303, -9.759], [5.794, 6.819, -9.55], [3.864, 5.497, -9.497], [1.904, 6.799, -9.436], [7.688, 5.469, -9.388], [1.94, 2.662, -7.761], [5.747, 2.657, -7.754], [3.873, 9.586, -7.755], [7.698, 9.588, -7.739], [5.785, 8.221, -7.681], [3.85, 4.053, -7.662], [1.938, 8.25, -7.632], [7.684, 3.993, -7.617], [5.775, 6.809, -5.779], [5.768, 1.362, -5.783], [1.928, 6.809, -5.763], [1.931, 1.359, -5.786], [0.0, 0.014, -5.777], [0.003, 5.432, -5.755], [3.853, 0.008, -5.783], [3.85, 5.438, -5.761], [0.0, 9.519, -3.846], [0.0, 4.08, -3.846], [3.846, 9.519, -3.846], [3.846, 4.08, -3.846], [1.923, 2.72, -3.846], [1.923, 8.159, -3.846], [5.77, 2.72, -3.846], [5.77, 8.159, -3.846], [1.923, 1.36, -1.923], [1.923, 6.8, -1.923], [5.77, 1.36, -1.923], [5.77, 6.8, -1.923], [3.846, 5.44, -1.923], [3.846, 0.0, -1.923], [0.0, 5.44, -1.923], [0.0, 0.0, -1.923], [3.846, 4.08, 0.0], [3.846, 9.519, 0.0], [0.0, 4.08, 0.0], [0.0, 9.519, 0.0], [5.77, 8.159, 0.0], [5.77, 2.72, 0.0], [1.923, 8.159, 0.0], [1.923, 2.72, 0.0], [5.77, 6.8, 1.923], [5.77, 1.36, 1.923], [1.923, 6.8, 1.923], [1.923, 1.36, 1.923], [0.0, 0.0, 1.923], [0.0, 5.44, 1.923], [3.846, 0.0, 1.923], [3.846, 5.44, 1.923], [0.0, 9.519, 3.846], [0.0, 4.08, 3.846], [3.846, 9.519, 3.846], [3.846, 4.08, 3.846], [1.923, 2.72, 3.846], [1.923, 8.159, 3.846], [5.77, 2.72, 3.846], [5.77, 8.159, 3.846], [1.918, 1.362, 5.762], [1.921, 6.79, 5.775], [5.764, 1.347, 5.746], [5.768, 6.802, 5.789], [3.846, 5.436, 5.783], [3.839, -0.009, 5.778], [-0.009, 5.438, 5.783], [0.0, -0.003, 5.761], [0.023, 9.493, 7.663], [1.894, 2.746, 7.667], [5.747, 2.707, 7.65], [3.845, 9.491, 7.697], [5.778, 8.15, 7.739], [3.838, 4.08, 7.715], [1.935, 8.124, 7.718], [7.655, 4.094, 7.73], [1.94, 1.366, 9.556], [5.724, 1.309, 9.528], [7.684, 10.88, 9.558], [3.792, 10.843, 9.614], [7.672, 5.499, 9.659], [3.858, 5.433, 9.661], [1.926, 6.787, 9.676], [5.727, 6.839, 9.723], [2.22, 2.78, 11.41], [5.854, 2.68, 11.384], [0.17, 3.983, 11.446], [7.648, 9.481, 11.436], [3.596, 9.539, 11.572], [5.62, 8.3, 11.624], [4.037, 4.216, 11.669], [1.827, 7.961, 11.71], [0.314, 1.246, 12.638], [2.798, 10.732, 13.837], [2.598, 5.715, 13.891], [5.243, 7.302, 13.988], [-0.053, 3.979, 14.072], [4.678, 2.291, 13.932], [0.182, 8.885, 14.134], [6.576, 0.335, 15.759], [4.074, 9.242, 16.158], [1.411, 2.125, 16.238], [6.542, 5.714, 16.257], [3.877, 3.996, 16.212], [1.515, 7.385, 16.288], [5.269, 2.029, 18.243], [0.13, 9.356, 18.256], [2.705, 5.675, 18.457], [0.113, 3.854, 18.37], [2.724, 0.222, 18.266], [5.276, 7.512, 18.386], [1.456, 2.003, 20.5], [3.991, 9.326, 20.523], [6.537, 5.706, 20.555], [4.006, 3.838, 20.48], [6.557, 0.237, 20.436], [1.388, 7.548, 20.478], [5.267, 2.056, 22.6], [0.157, 9.288, 22.661], [2.689, 5.723, 22.623], [0.165, 3.844, 22.639], [2.726, 0.201, 22.728], [5.235, 7.544, 22.75]]}, "structure_relaxed_in_r2scan": {"lattice_angstrom": [[7.693, 0.0, 0.0], [0.0, 10.879, 0.0], [-3.9, 4.57, 41.05]], "species": ["Sb", "Sb", "Y", "Y", "Sb", "Y", "Y", "Y", "Sb", "Sb", "Y", "Sb", "Si", "Si", "Si", "Si", "Si", "Si", "Si", "Si", "Si", "Si", "Si", "Si", "Si", "Si", "Si", "Si", "Si", "Si", "Si", "Si", "Si", "Si", "Si", "Si", "Si", "Si", "Si", "Si", "Si", "Si", "Si", "Si", "Si", "Si", "Si", "Si", "Si", "Si", "Si", "Si", "Si", "Si", "Si", "Si", "Si", "Si", "Si", "Si", "Si", "Si", "Si", "Si", "Si", "Si", "Si", "Si", "Si", "Si", "Si", "Si", "Si", "Si", "Si", "Si", "Si", "Si", "Si", "Si", "Si", "Si", "Si", "Si", "Si", "Si", "Si", "Si", "Si", "Si", "Si", "Si", "Si", "Si", "Si", "Si", "Si", "Si", "Si", "Si", "Si", "Si", "Si", "Si", "Si", "Si", "Si", "Si", "Si", "Si", "Si", "Si", "Si", "Si", "Si", "Si", "Si", "Y", "Sb", "Y", "Sb", "Sb", "Y", "Y", "Sb", "Y", "Y", "Y", "Sb", "Sb", "Y", "Y", "Y", "Sb", "Sb", "Sb", "Y", "Y", "Y", "Sb", "Sb", "Sb", "Y", "Y", "Y", "Sb", "Sb", "Sb"], "cartesian_positions_angstrom": [[2.769, 6.592, -16.324], [0.167, 10.198, -16.293], [2.792, 1.081, -16.262], [5.33, 8.39, -16.248], [5.363, 2.905, -16.144], [0.222, 4.72, -16.0], [1.466, 8.428, -14.251], [3.803, 4.706, -14.188], [4.01, 10.18, -14.042], [1.505, 2.588, -14.009], [6.603, 0.966, -13.961], [6.374, 6.704, -13.768], [1.114, 5.834, -12.866], [5.874, 2.87, -11.754], [7.61, 9.62, -11.76], [3.756, 9.208, -11.66], [5.833, 8.074, -11.545], [1.995, 2.912, -11.455], [1.662, 7.972, -11.438], [3.924, 4.235, -11.444], [0.107, 4.268, -11.359], [5.784, 1.422, -9.814], [3.874, 10.824, -9.81], [7.671, 10.866, -9.736], [1.936, 1.288, -9.751], [5.788, 6.817, -9.553], [3.862, 5.488, -9.515], [1.904, 6.796, -9.444], [7.684, 5.467, -9.407], [1.938, 2.662, -7.765], [5.741, 2.654, -7.756], [3.873, 9.583, -7.754], [7.694, 9.579, -7.733], [5.78, 8.215, -7.68], [3.846, 4.053, -7.672], [1.94, 8.246, -7.638], [7.678, 3.992, -7.629], [5.771, 6.803, -5.781], [5.764, 1.363, -5.781], [1.927, 6.806, -5.766], [1.93, 1.361, -5.788], [-0.001, 0.014, -5.778], [0.002, 5.426, -5.762], [3.852, 0.008, -5.782], [3.847, 5.432, -5.765], [0.0, 9.519, -3.846], [0.0, 4.08, -3.846], [3.846, 9.519, -3.846], [3.846, 4.08, -3.846], [1.923, 2.72, -3.846], [1.923, 8.159, -3.846], [5.77, 2.72, -3.846], [5.77, 8.159, -3.846], [1.923, 1.36, -1.923], [1.923, 6.8, -1.923], [5.77, 1.36, -1.923], [5.77, 6.8, -1.923], [3.846, 5.44, -1.923], [3.846, 0.0, -1.923], [0.0, 5.44, -1.923], [0.0, 0.0, -1.923], [3.846, 4.08, 0.0], [3.846, 9.519, 0.0], [0.0, 4.08, 0.0], [0.0, 9.519, 0.0], [5.77, 8.159, 0.0], [5.77, 2.72, 0.0], [1.923, 8.159, 0.0], [1.923, 2.72, 0.0], [5.77, 6.8, 1.923], [5.77, 1.36, 1.923], [1.923, 6.8, 1.923], [1.923, 1.36, 1.923], [0.0, 0.0, 1.923], [0.0, 5.44, 1.923], [3.846, 0.0, 1.923], [3.846, 5.44, 1.923], [0.0, 9.519, 3.846], [0.0, 4.08, 3.846], [3.846, 9.519, 3.846], [3.846, 4.08, 3.846], [1.923, 2.72, 3.846], [1.923, 8.159, 3.846], [5.77, 2.72, 3.846], [5.77, 8.159, 3.846], [1.916, 1.368, 5.76], [1.917, 6.792, 5.777], [5.765, 1.351, 5.748], [5.764, 6.805, 5.79], [3.844, 5.434, 5.784], [3.838, -0.004, 5.778], [-0.013, 5.439, 5.785], [0.001, 0.001, 5.757], [0.018, 9.5, 7.66], [1.887, 2.752, 7.659], [5.75, 2.708, 7.656], [3.843, 9.492, 7.694], [5.776, 8.157, 7.735], [3.838, 4.08, 7.718], [1.931, 8.127, 7.718], [7.65, 4.105, 7.738], [1.934, 1.382, 9.545], [5.718, 1.312, 9.537], [7.684, 10.871, 9.558], [3.784, 10.85, 9.61], [7.67, 5.51, 9.675], [3.861, 5.436, 9.655], [1.931, 6.797, 9.674], [5.717, 6.856, 9.719], [2.222, 2.767, 11.41], [5.831, 2.702, 11.389], [0.168, 3.985, 11.456], [7.668, 9.461, 11.437], [3.592, 9.561, 11.58], [5.614, 8.309, 11.623], [4.008, 4.232, 11.68], [1.844, 7.962, 11.719], [0.318, 1.248, 12.572], [2.79, 10.738, 13.863], [2.622, 5.732, 13.936], [5.274, 7.306, 13.995], [-0.005, 3.984, 14.077], [4.774, 2.207, 13.981], [0.15, 8.942, 14.17], [6.574, 0.318, 15.875], [4.054, 9.235, 16.177], [1.41, 2.095, 16.218], [6.535, 5.683, 16.282], [3.898, 3.956, 16.194], [1.493, 7.406, 16.282], [5.275, 2.06, 18.291], [0.152, 9.334, 18.31], [2.721, 5.682, 18.43], [0.146, 3.846, 18.36], [2.737, 0.236, 18.274], [5.29, 7.512, 18.373], [1.46, 2.008, 20.508], [3.996, 9.325, 20.534], [6.544, 5.698, 20.547], [4.003, 3.856, 20.494], [6.565, 0.237, 20.45], [1.412, 7.527, 20.495], [5.271, 2.056, 22.614], [0.166, 9.292, 22.678], [2.703, 5.718, 22.668], [0.171, 3.854, 22.639], [2.737, 0.198, 22.741], [5.256, 7.537, 22.738]]}}], "notes_on_the_results": {"notes": ["at hole barriers under 0.25 eV the Fermi level is inside r²SCAN's own valence band, whose holes may hold the barrier up", "the search could add or remove atoms at the chemical potentials given, as if from a reservoir, and the interface energy includes what that gained; had the two crystals been their only source, with pure elements left over, the same cells would give 1.42 J/m², or less if those elements reacted in turn"]}, "run_times": ["structure search with the learned potential PET-MAD, 2 runs (148 to 149 atoms): 383 to 405 s each on 16 vCPUs (Intel Xeon).", "r²SCAN relaxation in our DFT code, 2 runs (148 to 149 atoms): 97 to 134 s each on 16 vCPUs (AMD EPYC).", "r²SCAN single point in our DFT code (149 atoms): 832 s on 16 vCPUs (Intel Xeon).", "r²SCAN single point in our DFT code (148 atoms): 116 s on 16 vCPUs (AMD EPYC)."]}